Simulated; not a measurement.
{"formula": "BaZrO3", "space_group": "Pm-3m", "property": "the optical frequencies, with the atoms that move in each", "method": {"name": "lattice dynamics at Γ, starting from the crystal as relaxed in PBE", "program": "our DFT code", "run_in": "PBE", "as_run": ["Our DFT code calculated the vibrations at Γ by perturbation theory in PBE, for the relaxed crystal."], "in_general": "The harmonic frequencies at the zone centre of the primitive cell are calculated in the ground state's own method and magnetic order, for a metal or an insulator. They leave out the longitudinal shift, anharmonicity and the rest of the zone, so they can't show that a crystal is stable. Against 15 or more crystals' measurements, r²SCAN's and HSE06's highest frequency was typically 2 or 3% off, more if soft. Our DFT code gives the force constants, or VASP the forces on displaced atoms, from which our own scripts take them. The scripts impose the crystal's symmetry and the acoustic sum rule, and find the modes."}, "notes": ["Our DFT code calculated the vibrations at Γ by perturbation theory in PBE, for the relaxed crystal."], "structure": {"cell": {"a": 4.227}, "sites": [["Ba", "1a", 0, 0, 0], ["Zr", "1b", 0.5, 0.5, 0.5], ["O", "3c", 0, 0.5, 0.5]], "relaxed_in": "PBE", "starting_structure": "a measured one from the Crystallography Open Database"}, "values": {"lowest_optical_vibration_at_Γ_in_cm⁻¹": 87, "highest_vibration_at_Γ_without_the_longitudinal_shift_in_cm⁻¹": 471}, "notes_on_the_results": {"notes": ["Optical vibrations at Γ in cm⁻¹, each with the element that has the largest share of its kinetic energy: 87 (×3, 49% O), 181 (×3, 57% Zr), 187 (×3, 100% O), 471 (×3, 99% O). In a polar crystal these are the transverse frequencies.", "Each element's frequency in cm⁻¹, if one of its atoms moved in every primitive cell, all in step, with the other atoms held, as a root mean square over sites and directions: Ba 78, Zr 144 and O 300. The root mean square of all the frequencies at Γ, with the three acoustic ones as zero, is 244 cm⁻¹."]}, "run_times": {"this_calculation": ["Our DFT code, PBE DFPT Γ-point phonons with their ground state (5 atoms, 128 k-points): 12 s on 4 vCPUs (Intel Xeon)."]}}